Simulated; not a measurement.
{"formula": "HfRhPt", "space_group": "P6_3/mmc", "property": "relaxed structure and formation energy", "method": {"name": "r²SCAN", "program": "dft", "known_error": "On alloys and other crystals with few anions or none in our tests, it missed measured formation enthalpies by 0.05 eV per atom and volumes by 1.5% on average. Its competing phases and elements may have used any of our builds. Put on one zero, their energies agreed within 0.13 meV per atom in nine of ten, but about one magnetic run in fifty ended in another state."}, "notes": ["A learned potential took the relaxation's first steps, and DFT finished it. No distortion of lower symmetry was looked for, except any that an order of spins or orbitals brings, so the crystal may be unstable against one.", "The values with spin–orbit coupling rest on a further run, with no atom moved. All the others leave it out.", "The hull is built from a list of measured and predicted phases of these elements, in the same method. Most of those were relaxed by a learned potential and then loosely by DFT, which in a few left the potential's cell as it was.", "In our tests the cohesive energies of 22 transition metals missed by 0.4 eV per atom on average, and a compound carries its elements' errors in proportion.", "The states at the Fermi level are averaged over about 0.1 eV.", "The formation energy is relative to hcp Hf, fcc Rh and fcc Pt.", "Our list of phases has no other structure of this formula, so none was compared."], "values": {"formation_energy_eV_per_atom": -0.992, "energy_above_hull_meV_per_atom": 65, "cohesive_energy_eV_per_atom": 6.82, "band_gap_eV": 0.0, "states_at_fermi_level_per_eV_per_atom": 0.56, "unenhanced_sommerfeld_coefficient_mJ_per_K2_per_mol_of_atoms": 1.31, "density_g_per_cm3": 16.21, "volume_Å3_per_atom": 16.27, "magnetic_order": "none", "formation_energy_with_spin_orbit_eV_per_atom": -0.983, "band_gap_with_spin_orbit_eV": 0.0, "states_at_fermi_level_with_spin_orbit_per_eV_per_atom": 0.56, "dimensions_of_bonding": 3, "is_polar": false, "nearest_neighbours_Å": {"Hf–Rh": 2.61, "Pt–Pt": 2.75}, "neighbours": {"Hf": "5 Rh (3 at 2.61 and 2 at 2.75 Å) and 6 Pt at 2.95 Å", "Rh": "5 Hf (3 at 2.61 and 2 at 2.75 Å) and 6 Pt at 2.95 Å", "Pt": "2 Pt at 2.75 Å, 6 Hf at 2.95 Å and 6 Rh at 2.95 Å"}, "shortest_distances_of_other_pairs_Å": {"Hf–Hf": 3.79, "Rh–Rh": 3.79}, "lowest_mixture_of_other_formulas": [{"formula": "HfRhPt2", "space_group": "P4/mmm", "share_of_atoms": 0.5, "formation_energy_eV_per_atom": -1.076, "structure_is_from": "OQMD"}, {"formula": "Hf3Rh5", "space_group": "Pbam", "share_of_atoms": 0.333, "formation_energy_eV_per_atom": -0.945, "structure_is_from": "the Materials Project"}, {"formula": "HfPt", "space_group": "Cmcm", "share_of_atoms": 0.167, "formation_energy_eV_per_atom": -1.221, "structure_is_from": "the Materials Project"}], "energy_above_that_mixture_meV_per_atom": 65}, "structure": {"cell": {"a": 4.525, "c": 5.504}, "sites": [["Hf", "2c", "1/3", "2/3", 0.25], ["Rh", "2d", "1/3", "2/3", 0.75], ["Pt", "2a", 0, 0, 0]], "relaxed_in": "r²SCAN", "before_relaxation": {"source": "a calculated one from the Alexandria database", "space_group": "P6_3/mmc", "cell": {"a": 4.555, "c": 5.538}, "sites": [["Hf", "2c", "1/3", "2/3", 0.25], ["Rh", "2d", "1/3", "2/3", 0.75], ["Pt", "2a", 0, 0, 0]]}}, "notes_on_the_results": {"notes": ["No lower state came from starting with parallel or opposed spins."]}, "run_times": {"relaxation_and_ground_state": ["The learned potential PET-MAD, first guess at the structure, which DFT may not use (6 atoms): 12 s on 4 vCPUs (AMD EPYC).", "r²SCAN single point, 9 runs: from 7 s (6 atoms, 5×5×5 k-mesh, spin-polarised) to 28 s (12 atoms, 256 k-points, spin-polarised, light settings) on 4 vCPUs (AMD EPYC), summing to 1.8 min.", "r²SCAN single point, 3 runs (12 atoms, spin-polarised, light settings): from 10 s (224 k-points) to 20 s (256 k-points) on 16 vCPUs (AMD EPYC), summing to 44 s.", "r²SCAN relaxation (6 atoms, 448 k-points, 4 steps): 13 s on 4 vCPUs (AMD EPYC).", "r²SCAN relaxation (6 atoms, 1,089 k-points, 4 steps): 6 s on 16 vCPUs (AMD EPYC).", "r²SCAN single point with band energies (6 atoms, 567 k-points, bands at 201 k-points): 11 s on 4 vCPUs (AMD EPYC).", "r²SCAN single point with density of states (6 atoms, 294 k-points, 2,352-point k-mesh for the density of states): 16 s on 4 vCPUs (AMD EPYC).", "r²SCAN+SOC single point with density of states (6 atoms, 294 k-points, 2,352-point k-mesh for the density of states): 17 s on 16 vCPUs (AMD EPYC).", "Together these used 28 vCPU-minutes."]}}